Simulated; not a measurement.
{"formula": "Ce2Pd2Cd", "space_group": "P4/mbm", "property": "surface energy and work function", "of": {"face": "(2 0 1)", "termination": "half a plane of Cd, with Ce at 0.42 Å beneath it as cut"}, "method": {"name": "r²SCAN on a slab", "program": "dft", "known_error": "In our r²SCAN tests on four faces of Fe and Ni, work functions were 0.25 to 1.0 eV too low, and Fe's mean surface energy matched measurement; other magnets' are untested."}, "notes": ["The slab was started in the crystal's magnetic order, and no other was tried at the face.", "Its f electrons can settle in other orbitals than the crystal's, which isn't checked directly. In our tests that moved a metal's surface energy by about 0.1 J/m², and made an oxide's far too high.", "The surface stress is rough: in our test on one face of a metal, it went from 0.8 to 1.9 N/m with the mesh and the thickness.", "The moments are sizes, for each element's outermost atoms, however deep those lie. Each is within a sphere whose radius is about 0.4 of its atom's shortest bond, so a change in that bond at the face changes the value by that alone.", "The cut leaves half of one plane on each side, and a face that ends in a whole plane can have very different values.", "The cut breaks 13.9 Ce–Cd (3.48 to 3.49 Å), 13.9 Ce–Pd (2.92 to 3.10 Å), 4.6 Pd–Cd (3.07 Å), 3.5 Ce–Ce (3.90 Å) and 2.3 Pd–Pd (2.85 Å) bonds per nm², for the two new faces together.", "The slab is bare and stoichiometric. A learned potential (PET-OMat) chose its cut and starting positions, from which r²SCAN relaxed it. A reconstruction may have been missed, and no other thickness was tried.", "The remaining notes are on the crystal's structure and ground state.", "r²SCAN leaves the 4f electron of trivalent Ce at the Fermi level, which can make an insulator a metal. A partly filled 4f shell has several states in r²SCAN, and a calculation can end in one that is up to 0.1 eV per atom above the lowest.", "r²SCAN can give a metal moments that are too large, or that the real one lacks, and can choose the wrong order."], "caution": "Some of these results are doubtful; see the notes after them.", "values": {"surface_energy_J_per_m2": 1.12, "work_function_eV": 2.91, "tensile_surface_stress_averaged_over_directions_N_per_m": 0.7, "outer_atoms_move_out_from_slab_middle_A": {"Cd": -0.36}, "moment_within_spheres_of_topmost_atoms_μB": {"Ce": 1.09}, "their_moment_within_spheres_in_the_crystal_μB": {"Ce": 0.95}}, "structure": {"cell": {"a": 7.815, "c": 3.902}, "sites": [["Ce", "4g", 0.1749, 0.6749, 0], ["Pd", "4h", 0.3713, 0.8713, 0.5], ["Cd", "2b", 0, 0, 0.5]], "relaxed_in": "r²SCAN", "starting_structure": "a calculated one from the Materials Project", "slab": {"atoms": 40, "thickness_A": 11.0, "surface_cell": {"a": 7.84, "b": 11.03, "gamma": 90.0}}}, "ground_state": {"method": "r²SCAN", "program": "dft", "energy_above_hull_meV_per_atom": 0, "magnetic_order": "antiferromagnetic", "kind_of_order_is_decided_in_this_method": false}, "notes_on_the_results": {"notes": ["Those differ slightly, which adds to the error of any difference between the runs, and can by itself fail a check.", "Another cut of this face, which the learned potential puts about as low or lower, wasn't calculated to the end or failed a check.", "The remaining notes are on the crystal's structure and ground state.", "The magnetic order is undecided, since the lowest states are too close to rank with confidence.", "A distortion to a lower symmetry strains the crystal by up to 0.3%, which is averaged out in the structure that is given."]}, "run_times": {"this_property": ["The learned potential PET-OMat, first guess at the structure, which DFT may not use (20 atoms): 10 s on 4 vCPUs (Intel Xeon).", "The learned potential PET-OMat, screening and relaxations of candidate slabs, 4 runs (at most 96 atoms): from 71 s (1 face) to 6.6 min (9 faces) on 16 vCPUs (AMD EPYC), summing to 10 min.", "r²SCAN relaxation in a fixed cell, with its SCF unconverged, 10 runs (40 atoms, spin-polarised, cell with vacuum): from 46 min (25 k-points) to 1.8 h (20 k-points) on 16 vCPUs, summing to 12 h.", "r²SCAN relaxation in a fixed cell, with its SCF unconverged (40 atoms, 25 k-points, spin-polarised, cell with vacuum): 87 min on 32 vCPUs (Intel Xeon).", "r²SCAN relaxation in a fixed cell, out of memory, 4 runs (40 atoms, spin-polarised, cell with vacuum): from 2 s to 3 s (both of those: 20 k-points) on 32 vCPUs, summing to 10 s.", "r²SCAN relaxation in a fixed cell (40 atoms, 20 k-points, spin-polarised, cell with vacuum, 11 steps): 34 min on 16 vCPUs (AMD EPYC).", "r²SCAN single point (40 atoms, 35 k-points, spin-polarised, cell with vacuum): 17 min on 16 vCPUs (AMD EPYC).", "r²SCAN single point, with its SCF unconverged (20 atoms, 420 k-points, spin-polarised): 1.8 h on 16 vCPUs (Intel Xeon).", "r²SCAN single point (20 atoms, 420 k-points, spin-polarised): 73 min on 32 vCPUs (Intel Xeon).", "Together these used 325 vCPU-hours.", "These runs were for 6 cuts of its faces together."]}}